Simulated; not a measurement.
{"formula": "Fe2Mo3O8", "space_group": "P6_3mc", "property": "relaxed structure and ground state", "method": {"name": "revPBE+D3", "program": "dft", "in_general": "The crystal is relaxed with density functional theory in a plane-wave PAW code, using revPBE+D3, with spin. That is revPBE, a GGA functional, with the D3(BJ) correction for dispersion forces. DFT starts from a learned potential's guess (PET-MAD or PET-OMat) where that lies near the starting structure, and from the starting structure too where the guess goes far. A few collinear magnetic orders are tried wherever a moment survives, and the relaxation keeps the starting symmetry unless such an order lowers it. All this is at 0 K, for perfectly ordered crystals, without zero-point energy, spin–orbit coupling or a Hubbard U.", "caveats": ["The ground state's runs didn't search the filling of the open d or f shell, so a state of lower energy, perhaps with a gap, may have been missed."]}, "caution": "Some of these results are doubtful; see the notes after them.", "values": {"volume_Å3_per_atom": 11.06, "density_g_per_cm3": 6.09, "formation_energy_eV_per_atom": -1.568, "band_gap_eV": 0.0, "magnetic_order": "ferromagnetic", "net_spin_moment_μB_per_formula_unit": 8.0, "largest_atomic_spin_moment_μB": 3.34}, "structure": {"cell": {"a": 5.776, "c": 9.955}, "sites": [["Fe", "2b", "1/3", "2/3", 0], ["Fe", "2b", "1/3", "2/3", 0.4259], ["Mo", "6c", 0.1452, 0.8548, 0.6993], ["O", "2a", 0, 0, 0.057], ["O", "2b", "1/3", "2/3", 0.8043], ["O", "6c", 0.1669, 0.8331, 0.3196], ["O", "6c", 0.4916, 0.5084, 0.5847]], "relaxed_in": "revPBE+D3", "starting_structure": "a measured one from the Crystallography Open Database", "before_relaxation": {"space_group": "P6_3mc", "cell": {"a": 5.781, "c": 10.06}, "sites": [["Fe", "2b", "1/3", "2/3", 0], ["Fe", "2b", "1/3", "2/3", 0.4384], ["Mo", "6c", 0.146, 0.854, 0.7004], ["O", "2a", 0, 0, 0.0581], ["O", "2b", "1/3", "2/3", 0.8018], ["O", "6c", 0.1665, 0.8335, 0.3152], ["O", "6c", 0.4872, 0.5128, 0.5859]]}}, "measured": ["Measured at an unlisted temperature: a = 5.781 Å and c = 10.060 Å (Kanazawa and Sasaki, Acta Crystallographica C, 1986; COD 9007714). The relaxed volume is 1.2% smaller. In the measured cell, the relaxed fractional coordinates put every atom within 0.13 Å of its measured place."], "notes_on_the_results": {"notes": ["Relaxed Fe₂Mo₃O₈: space group P6_3mc, 26 atoms in the primitive cell, 11.06 Å³ per atom, 6.09 g/cm³", "Neighbours: Fe1 has 4 O (3 at 1.94 and 1 at 1.95 Å) [FeO₄ tetrahedron, angles 103 to 116°]. Fe2 has 6 O (3 at 1.97 and 3 at 2.24 Å) [FeO₆ octahedron, uneven bonds, angles 76 to 95°]. Mo has 6 O at 1.98 to 2.15 Å and 2 Mo at 2.52 Å [MoO₆ octahedron, angles 79 to 102°]. O1 has 3 Mo at 2.03 Å. O2 has 1 Fe at 1.95 Å and 3 Mo at 2.15 Å. O3 has 1 Fe at 1.97 Å and 2 Mo at 1.98 Å. O4 has 2 Fe at 1.94 and 2.24 Å and 2 Mo at 2.09 Å. The shortest Fe–Mo distance is 3.31 Å and Fe–Fe 3.42 Å.", "DFT ends in this structure both from the starting structure and from a learned potential's guess.", "Formation energy: −1.568 eV per atom, from ferromagnetic bcc Fe (space group Im-3m), bcc Mo (space group Im-3m) and O₂ molecules.", "D3's coefficients for Fe aren't steady in this crystal. As its lengths go from 85% to 102%, their change moves D3's energy by 108 meV per atom, by the program s-dftd3. In our tests of HSE06+D3, crystals in which it moved by over 8 meV per atom typically came out 2% larger in volume than in r²SCAN+rVV10, and others 3% smaller. So this cell and its energy may be false.", "Magnetism: undecided, since the lowest states are too close to rank with confidence. One has opposed spins and no net moment, and the results here are for another, which is ferromagnetic, with a net moment of 8.00 μB per formula unit (μ₀M = 0.648 T). The moments within atomic spheres, whose radii are about 0.4 of each atom's shortest bond and so grow with it, are Fe1 3.29, Fe2 3.34, O2 0.07, O3 0.05, O4 0.12 μB.", "This is the lowest state found from 18 collinear starts. On the structure relaxed from parallel spins, rougher runs with fewer k-points give the states these energies in meV per Fe, by the share of pairs that are opposed: parallel, 0; all of Fe1–Fe2 at 3.42 Å, none at 4.24 Å and all of Fe1–Fe1 at 5.99 Å, +3.3; half of Fe1–Fe2 at 3.42 Å, half at 4.24 Å and none of Fe1–Fe1 at 5.99 Å, +5.1. The list leaves out further states, from +6.1 up.", "The Fe ions lie on a symmetry axis with their d level partly filled. Uniform strains that split it led to no clearly lower state, but no run started from a Jahn–Teller distortion that alternates from ion to ion. So revPBE+D3 could have missed a gap that needs such a distortion, or an order of the orbitals or charges.", "Band gap (revPBE+D3): none, so it is a metal. The density of states at the Fermi level, averaged over about 0.1 eV, is 0.63 per eV per atom. Its spin polarisation is 100%, in favour of the minority spin. It is a half-metal: the majority spin has a gap of 1.37 eV, with the Fermi level 0.80 eV above the gap's lower edge."], "on_the_method": {"caveats": ["D3's coefficients for Fe aren't steady in this crystal. As its lengths go from 85% to 102%, their change moves D3's energy by 108 meV per atom, by the program s-dftd3. In our tests of HSE06+D3, crystals in which it moved by over 8 meV per atom typically came out 2% larger in volume than in r²SCAN+rVV10, and others 3% smaller. So this cell and its energy may be false.", "D3's coefficients change steeply with this crystal's size, which may have given it a false cell, energy, modulus or magnetic order."]}}, "run_times": {"this_calculation": ["revPBE+D3 single point (26 atoms, 48 k-points, spin-polarised): 73 s on 4 vCPUs (AMD EPYC).", "revPBE+D3 relaxation, 5 runs (26 atoms, spin-polarised): from 16 s (196 k-points, 2 steps) to 67 s (144 k-points, 9 steps) on 16 vCPUs (AMD EPYC), summing to 3.6 min.", "revPBE+D3 single point, 16 runs (26 atoms): from 15 s (75 k-points, light settings) to 79 s (75 k-points, spin-polarised, light settings) on 4 vCPUs, summing to 11 min.", "revPBE+D3 single point, 6 runs (spin-polarised): from 19 s (26 atoms, 405 k-points) to 3.3 min (104 atoms, 36 k-points, light settings) on 16 vCPUs, summing to 7.4 min.", "revPBE+D3 single point with band energies, 2 runs (26 atoms, 405 k-points, spin-polarised): 41 s (bands at 37 k-points) and 42 s (bands at 90 k-points) on 16 vCPUs (AMD EPYC).", "s-dftd3, D3 dispersion energies at several volumes (26 atoms): 1 s on 4 vCPUs (AMD EPYC).", "Together these used 4.1 vCPU-hours."]}}